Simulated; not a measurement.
{"formula": "Ba3Sn2O7", "space_group": "I4/mmm", "property": "point defect", "of": {"defect": "O vacancy", "site": ["O", "2b", 0, 0, 0.5]}, "method": {"name": "HSE06 supercell at one k-point, with the atoms held where r²SCAN left them after a search in PBEsol, and corrected for its size", "program": "VASP 6.6.1, with our DFT code for the band gap and the permittivities, and pydefect 0.10.1 for the correction", "known_error": "Seven anion vacancies' levels were 0.5 eV from measured ones on average."}, "notes": ["Charges from +2 to 0 were calculated, in a supercell of 108 atoms whose images lie 12.4 Å apart. There, at one mean-value k-point, away from Γ, VASP relaxed nine defect structures with PBEsol, and then, with r²SCAN, the best at each charge that the defect held. A relaxation stops, often at its first step in the second functional, once it is predicted to gain under 4 meV more in the first or 8 meV in the second, and that gain is counted. One that runs out of steps may have up to 50 meV left. The size correction (after Kumagai and Oba) uses a static permittivity of 14.0 to 18.8 by axis. Of three sites it is on the one that is lowest at a charge of +2, by 0.24 and 0.31 eV in PBEsol. Its other charges were started only there, and on another site its levels may differ.", "VASP then ran HSE06 on three of the defect's structures and on the perfect cell, with the atoms held. Those are the states that were stable in r²SCAN or might become so, and the hybrid hasn't tested any other charge. The valence-band top is the perfect cell's highest level, moved by r²SCAN's step from its k-point to the true top, and the gap of 3.5 eV is HSE06's by our DFT code. These values leave out spin–orbit coupling, which hardly changes the ground state's gap.", "The remaining notes are on the crystal's structure and ground state.", "The gap in r²SCAN is typically 20 to 30% too narrow, by our tests."], "caution": "Some of these results are doubtful; see the notes after them.", "structure": {"cell": {"a": 4.148, "c": 21.564}, "sites": [["Ba", "2a", 0, 0, 0], ["Ba", "4e", 0, 0, 0.1853], ["Sn", "4e", 0, 0, 0.4038], ["O", "2b", 0, 0, 0.5], ["O", "4e", 0, 0, 0.3084], ["O", "8g", 0, 0.5, 0.0952]], "relaxed_in": "r²SCAN", "starting_structure": "a calculated one from the Open Quantum Materials Database"}, "values": {"host_band_gap_eV": 3.54, "stable_charges": [2, 1, 0], "further_charges_may_be_stable": true, "transition_levels": [{"charges": "+2/+1", "above_valence_band_eV": 2.66, "below_conduction_band_eV": 0.88}, {"charges": "+1/0", "above_valence_band_eV": 2.69, "below_conduction_band_eV": 0.85}]}, "ground_state": {"method": "r²SCAN", "program": "our DFT code", "energy_above_hull_meV_per_atom": 0, "magnetic_order": "none"}, "notes_on_the_results": {"notes": ["As the Fermi level rises through the gap, the defect's charge goes from +2 to +1, then 0. (+2/+1) lies 2.66 eV above the valence-band top and 0.88 eV below the conduction-band bottom. (+1/0) lies 2.69 eV above the valence-band top and 0.85 eV below the conduction-band bottom. No negative state was found to be stable in the gap.", "Counting from the valence-band top, the study from r²SCAN's energies, in the same gap, has (+2/+1) at 2.60 eV; (+1/0) at 2.70 eV.", "At a charge of +2, its 2 nearest Sn (at first 2.07 Å away) move about 0.2 Å outwards. At a charge of +1, with one unpaired electron and 32% of the atoms' spin on two Sn, its 2 nearest Sn (at first 2.07 Å away) move about 0.05 Å outwards. At a charge of 0, its 2 nearest Sn (at first 2.07 Å away) move about 0.1 Å inwards.", "No run was made at a negative charge, since the search stops where PBEsol shows no level of the defect's own for more electrons, so such a state isn't ruled out.", "The charge +1 is stable by only 0.01 eV, which is within this method's error, so it may not be stable at all. HSE06 often makes so wide a gap too narrow, by a few tenths of an eV or, in the widest, by over 2 eV, so levels may lie further from one edge or both than is given, and one just inside the true gap may be missed."]}, "run_times": {"this_property": ["Our DFT code, r²SCAN single point (12 atoms, 64 k-points): 6 s on 4 vCPUs (Intel Xeon 6975P-C).", "Our DFT code, HSE06 single point with band energies (12 atoms, 64 k-points, bands at 1 k-point): 16 min on 16 vCPUs (Intel Xeon).", "Our DFT code, r²SCAN single point with band energies (12 atoms, 147 k-points, bands at 4 k-points): 6 s on 4 vCPUs (AMD EPYC).", "Our DFT code, r²SCAN DFPT Γ-point phonons, permittivity and Born charges with their ground state (12 atoms, 100 k-points, further k-points of its own for the field's response): 27 s on 16 vCPUs (AMD EPYC).", "pydefect, finite-size charge corrections, 10 runs: 2 to 3 s each on 4 vCPUs (AMD EPYC), summing to 21 s.", "Its runs, timed or not, include those on the perfect crystal, and the semilocal search for the defect's structures."]}}